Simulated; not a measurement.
{"formula": "RbTl2ErBr6", "space_group": "R3", "property": "relaxed structure and formation energy", "method": {"name": "r²SCAN+rVV10", "program": "Our DFT code, and our DFT code for spin–orbit coupling"}, "notes": ["A learned potential took the relaxation's first steps, and DFT finished it. No distortion of lower symmetry was looked for, except any that an order of spins or orbitals brings, so the crystal may be unstable against one.", "The values with spin–orbit coupling rest on a further run, with no atom moved. All the others leave it out. In our tests on six compounds, our DFT code and VASP differed by 0.01 eV per atom on average in the coupling's effect on the formation energy.", "The hull is built from a list of measured and predicted phases of these elements, in the same method. Most of those were relaxed by a learned potential and then loosely by DFT, which in a few left the potential's cell as it was.", "A label such as Tl1 counts that element's sites, in the structure's order.", "Our list of phases has no other structure of this formula, so none was compared.", "Er is calculated as trivalent, with its 4f electrons held in the core, so their moment and levels are left out. Its PAW file is pslibrary's, regenerated with an added f projector that was set by agreement with VASP.", "The gap in r²SCAN+rVV10 is usually too narrow, but the 4f levels that are left out, above all Pr's and Tb's, can really lie inside a wide gap, and make the real one narrower still.", "With spin–orbit coupling a gap in r²SCAN+rVV10 is usually too narrow, so it needn't be nearer the real one than the gap without."], "caution": "Some of these results are doubtful; see the notes after them.", "values": {"formation_energy_eV_per_atom": -1.614, "energy_above_hull_meV_per_atom": 38, "band_gap_eV": 4.29, "gap_is_direct": false, "least_direct_gap_eV": 4.42, "density_g_per_cm3": 5.07, "volume_Å3_per_atom": 37.34, "magnetic_order_without_4f_moments": "none", "formation_energy_with_spin_orbit_eV_per_atom": -1.578, "band_gap_with_spin_orbit_eV": 3.84, "least_direct_gap_with_spin_orbit_eV": 3.91, "dimensions_of_bonding": 3, "is_polar": true, "nearest_neighbours_Å": {"Er–Br": 2.75, "Tl–Br": 3.25, "Rb–Br": 3.27}, "neighbours": {"Rb": "6 Br (3 at 3.27 and 3 at 3.38 Å) [RbBr₆ octahedron, angles 79 to 108°]", "Tl1": "6 Br (3 at 3.25 and 3 at 3.45 Å)", "Tl2": "6 Br (3 at 3.31 and 3 at 3.33 Å)", "Er": "6 Br (3 at 2.75 and 3 at 2.78 Å) [ErBr₆ octahedron, angles 85 to 95°]", "Br1": "1 Er at 2.78 Å, 2 Tl at 3.25 and 3.31 Å and 1 Rb at 3.27 Å", "Br2": "1 Er at 2.75 Å, 2 Tl at 3.33 and 3.45 Å and 1 Rb at 3.38 Å"}, "lowest_mixture_of_other_formulas": [{"formula": "Tl3ErBr6", "space_group": "P2_1/c", "share_of_atoms": 0.5, "formation_energy_eV_per_atom": -1.428, "structure_is_from": "OQMD"}, {"formula": "Rb2ErBr5", "space_group": "Pnma", "share_of_atoms": 0.4, "formation_energy_eV_per_atom": -2.107, "structure_is_by_analogy": true}, {"formula": "TlBr", "space_group": "Pm-3m", "share_of_atoms": 0.1, "formation_energy_eV_per_atom": -0.954, "structure_is_from": "the Materials Project"}], "energy_above_that_mixture_meV_per_atom": 38}, "structure": {"cell": {"a": 8.211, "c": 19.184}, "sites": [["Rb", "3a", 0, 0, 0], ["Tl", "3a", 0, 0, 0.2155], ["Tl", "3a", 0, 0, 0.7353], ["Er", "3a", 0, 0, 0.5151], ["Br", "9b", 0.0016, 0.7356, 0.6052], ["Br", "9b", 0.0766, 0.3628, 0.105]], "relaxed_in": "r²SCAN+rVV10", "before_relaxation": {"source": "a calculated one from the Alexandria database", "space_group": "R3", "cell": {"a": 8.211, "c": 21.207}, "sites": [["Rb", "3a", 0, 0, 0], ["Tl", "3a", 0, 0, 0.2028], ["Tl", "3a", 0, 0, 0.7134], ["Er", "3a", 0, 0, 0.5103], ["Br", "9b", 0.0068, 0.7349, 0.5928], ["Br", "9b", 0.0693, 0.3642, 0.1057]]}}, "notes_on_the_results": {"notes": ["The crystal's relaxation moved far from the starting structure.", "Through its 6 Br, Tl1 shares edges with 3 Er, and corners with 6 Tl (Tl–Br–Tl 109 to 130°). Through its 6 Br, Tl2 shares a face with 1 Er, and corners with 6 Tl (Tl–Br–Tl 109 to 130°) and 3 Er. Through its 6 Br, Er shares a face with 1 Tl, edges with 3 Tl, and corners with 3 Tl. That count leaves out Rb.", "The formation energy is relative to bcc Rb, hcp Tl, hcp Er (with weak ferromagnetic 5d moments in r²SCAN+rVV10; another order or stacking of that metal may lie slightly lower) and solid Br₂.", "Formation energies here have false steps from one lanthanide to the next. The energy above the hull mostly cancels these steps. These calculations overstate the lanthanides' contraction. In our r²SCAN tests against measured cells, insulators' volumes were typically 2% too large with Pr or Nd and 1 to 2% too small with Dy to Tm, against 0.5% too large with Y, La or Lu.", "No moments survive from a start with parallel spins.", "The band gap is indirect, from Γ to a point near k = (0.15, 0.36, 0.9). The least direct gap lies at a point near k = (0.14, 0.2, 1.26). Here k is in the reciprocal axes of the conventional cell.", "The earlier builds can't add it with PAW files that hold 4f electrons in the core. The two runs' gaps are 3.84 eV with the coupling and 4.29 eV without it, and the gap that is given adds that change to the ground state's own."], "on_the_method": {"known_error": "On compounds with a large volume per atom in our tests, it missed measured formation enthalpies by 0.06 eV per atom and volumes by 1.7% on average. Its competing phases and elements may have used any of our builds. Put on one zero, their energies agreed within 0.13 meV per atom in nine of ten, but about one magnetic run in fifty ended in another state."}}, "run_times": {"relaxation_and_ground_state": ["The learned potential PET-OMat, first guess at the structure, which DFT may not use (10 atoms): 11 s on 4 vCPUs (Intel Xeon).", "Our DFT code, r²SCAN+rVV10 single point (10 atoms, 3×3×3 k-mesh, spin-polarised): 13 s on 4 vCPUs (Intel Xeon).", "Our DFT code, r²SCAN+rVV10 relaxation, 2 runs (10 atoms, 3×3×3 k-mesh): 18 s (2 steps) and 44 s (7 steps) on 4 vCPUs (Intel Xeon).", "Our DFT code, r²SCAN+rVV10 relaxation (10 atoms, 5×5×5 k-mesh, 2 steps): 10 s on 16 vCPUs (Intel Xeon).", "Our DFT code, r²SCAN+rVV10 single point with band energies, 3 runs (10 atoms, 3×3×3 k-mesh): from 15 s (bands at 55 k-points) to 19 s (bands at 60 k-points) on 16 vCPUs (Intel Xeon), summing to 50 s.", "Our DFT code, r²SCAN+rVV10 single point with band energies (10 atoms, 3×3×3 k-mesh, bands at 30 k-points): 29 s on 4 vCPUs (Intel Xeon).", "Our DFT code, r²SCAN+rVV10 single point with band energies (10 atoms, 16 k-points, bands at 12 k-points): 19 s on 4 vCPUs (Intel Xeon).", "Our DFT code, r²SCAN+rVV10+SOC single point with band energies (10 atoms, 16 k-points, bands at 12 k-points, with a search for the band edges over many further k-points): 2.0 min on 4 vCPUs (Intel Xeon).", "Together these used 33 vCPU-minutes."]}}